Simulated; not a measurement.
{"formula": "YTeF", "space_group": "P4/nmm", "property": "band gap", "method": {"name": "HSE06, without phonons or spin–orbit coupling, but for the values that name the coupling", "program": "dft", "known_error": "In our tests on 150 semiconductors to which it gave 1 to 4 eV, HSE06 missed the measured gap by 0.3 eV on average, and was up to about 1 eV too narrow in ionic ones."}, "notes": ["The change that spin–orbit coupling makes to the gap is from HSE06 made self-consistent with it.", "In our tests on 16 gaps under 4 eV, HSE06 with the coupling was 0.2 eV narrower than measured on average, and it can be 1 eV narrower in an ionic crystal."], "caution": "The crystal's structure or ground state is in some doubt; see the notes after the results.", "structure": {"origin_choice": 2, "cell": {"a": 3.892, "c": 9.146}, "sites": [["Y", "2c", 0.25, 0.25, 0.1624], ["Te", "2c", 0.25, 0.25, 0.6824], ["F", "2a", 0.75, 0.25, 0]], "relaxed_in": "r²SCAN", "starting_structure": "a calculated one from the Alexandria database"}, "values": {"band_gap_eV": 1.7, "gap_type": "direct", "valence_top_at": "Γ", "conduction_bottom_at": "Γ", "least_direct_gap_eV": 1.7, "band_gap_with_spin_orbit_eV": 1.41, "least_direct_gap_with_spin_orbit_eV": 1.41}, "ground_state": {"method": "r²SCAN", "program": "dft", "energy_above_hull_meV_per_atom": 98, "band_gap_eV": 1.34, "band_gap_with_spin_orbit_eV": 1.09, "magnetic_order": "none"}, "notes_on_the_results": {"notes": ["The remaining notes are on the crystal's structure and ground state.", "The crystal's relaxation moved far from the starting structure.", "Another structure of this formula, one built by analogy in space group P2_1/m, lies 49 meV per atom below the crystal."]}, "run_times": {"this_property": ["HSE06 single point with band energies (6 atoms, 147 k-points, bands at 3 k-points): 17 s on 16 vCPUs (AMD EPYC).", "HSE06 single point (6 atoms, 36 k-points): 6 s on 16 vCPUs (AMD EPYC).", "HSE06+SOC single point (6 atoms, 36 k-points): 20 s on 16 vCPUs (AMD EPYC).", "Together these used 11 vCPU-minutes."]}}